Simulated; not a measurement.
{"formula": "Rb2H2Te", "space_group": "C2/c", "property": "band gap", "method": {"name": "HSE06, without phonons or spin–orbit coupling, but for the values that name the coupling", "program": "dft", "known_error": "In our tests on 150 semiconductors to which it gave 1 to 4 eV, HSE06 missed the measured gap by 0.3 eV on average, and was up to about 1 eV too narrow in ionic ones."}, "notes": ["HSE06's band edges were sought on its k-mesh, at points where the ground state's bands lie at or near their edges, and where its own levels pointed to a narrower gap. So a place that symmetry doesn't fix is usually taken from those bands, and is only rough.", "The change that spin–orbit coupling makes to the gap is from HSE06 made self-consistent with it.", "In our tests on 16 gaps under 4 eV, HSE06 with the coupling was 0.2 eV narrower than measured on average, and it can be 1 eV narrower in an ionic crystal.", "Coordinates of k are in the reciprocal axes of the conventional cell."], "structure": {"cell": {"a": 10.52, "b": 5.945, "c": 10.32, "beta": 110.76}, "sites": [["Rb", "8f", 0.1274, 0.2319, 0.1278], ["H", "8f", 0.2236, 0.294, 0.4835], ["Te", "4e", 0, 0.7278, 0.25]], "relaxed_in": "r²SCAN+rVV10", "starting_structure": "a calculated one from the Alexandria database"}, "values": {"band_gap_eV": 3.98, "gap_type": "indirect", "valence_top_at": "near k = (0.78, 0.25, −0.22)", "conduction_bottom_at": "near k = (0.17, 0.19, 0.18)", "least_direct_gap_eV": 4.1, "least_direct_gap_at": "zone-boundary point k = (1, 0, 0)", "band_gap_with_spin_orbit_eV": 3.84, "least_direct_gap_with_spin_orbit_eV": 3.9}, "ground_state": {"method": "r²SCAN+rVV10", "program": "dft", "energy_above_hull_meV_per_atom": 0, "band_gap_eV": 3.54, "band_gap_with_spin_orbit_eV": 3.41, "magnetic_order": "none"}, "run_times": {"this_property": ["HSE06 single point with band energies, 2 runs (10 atoms): 7 s (15 k-points, bands at 4 k-points) and 8 s (24 k-points, bands at 7 k-points) on 16 vCPUs (AMD EPYC).", "HSE06+SOC single point with band energies (10 atoms, 15 k-points, bands at 4 k-points): 40 s on 16 vCPUs (AMD EPYC).", "Together these used 15 vCPU-minutes."]}}